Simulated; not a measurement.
{"material": "amorphous Ga₀.₉Lu₀.₁O₁.₅ on 4H-SiC", "family": "amorphous insulators on GaN and silicon carbide", "design": {"channel": "4H-SiC", "host": "Ga", "guest": "Lu", "share": 0.1, "nitrogen": 0}, "what": "one cell of amorphous Ga₀.₉Lu₀.₁O₁.₅", "formula": "Ga43Lu5O72", "method": "Quenched from the melt with the learned potential PET-MAD, which also gave the vibrations, and relaxed with its cell in r²SCAN (our DFT code). The gap with vibrations is from one snapshot, so its difference from the gap at rest is noisy. A gap is at Γ. It passes over one filled level for every 20 anions, and up to as many empty ones that are spread over fewer than ten atoms. The optical permittivity is from r²SCAN in VASP.", "check_against_measurements": {"summary": "Barriers for holes were compared with 18 photoemission values from three groups, mostly of simple oxides on GaN. A change of insulator within one group's values was 0.63 eV off, against 1.03 eV for predicting no change, but among the metal oxides alone it was hardly better than predicting no change. Barriers for electrons failed the same check (1.6 eV off, no better than no change), and oxynitrides, the interface's own dipole and the other properties are unchecked.", "properties": {"barrier for holes": {"bar": "missed, with an error in a change of 0.63 eV, where 0.5 was allowed and predicting no change gives 1.03", "least_change_taken_as_resolved": "0.65 eV"}}, "failed": {"barrier for electrons": "an error in a change of 1.63 eV, against a bar of 0.50 and 1.60 for predicting no change"}}, "known_limit": "Against 12 measured cases on GaN and SiC, ten of this method's conduction edges were within about 0.8 eV, as often high as low. MgO's was about 3 eV too low, and that of an oxide of Al and Ti 1.5 eV too high. So a change in the barrier for electrons between insulators was no better than predicting none.", "caveats": ["By our own rule, a cell is partly crystallised if its cations' strongest Bragg peak is over half a perfect crystal's. Glassy ones have 0.15 to 0.4 of it, and some lie between.", "The hybrid's gaps of these glasses can miss those of real films by about 2 eV either way. Silica's is 9.9 eV against a measured 8.9 (Afanas'ev and Stesmans, 2000), and MgO's barriers on GaN are 2.3 eV for holes and 0.1 for electrons, against a measured 1.2 and 2.8 (Supardan and colleagues, 2019)."], "quench_ps": 15.3, "partly_crystallised": false, "density_g_cm3": 5.63, "optical_permittivity_zz": 3.517, "gap_ev": {"r2scan": 2.603, "hse06": 3.773, "dielectric_dependent_pbe0": 4.849, "dielectric_dependent_pbe0_with_vibrations": 4.583}, "cations": {"Ga": {"anions_around": 4.488, "median_bond_angstrom": 1.888}, "Lu": {"anions_around": 7.2, "median_bond_angstrom": 2.257}}, "largest_force_left_ev_angstrom": 0.064, "structure_from_learned_potential": {"lattice_angstrom": [[11.411, 0.0, 0.0], [0.0, 11.411, 0.0], [0.0, 0.0, 11.411]], "sites_fractional": [["O", 0.7451, 0.7084, 0.4531], ["O", 0.3794, 0.9915, 0.6374], ["O", 0.5636, 0.3292, 0.7631], ["O", 0.1416, 0.8487, 0.0405], ["O", 0.3648, 0.3869, 0.9405], ["O", 0.7456, 0.5098, 0.7154], ["O", 0.0275, 0.2657, 0.4588], ["Ga", 0.3535, 0.0365, 0.0237], ["Lu", 0.866, 0.0537, 0.7747], ["O", 0.8006, 0.2507, 0.6543], ["O", 0.934, 0.6261, 0.8295], ["O", 0.5593, 0.5926, 0.088], ["O", 0.106, 0.4415, 0.8409], ["O", 0.7248, 0.9947, 0.6618], ["Ga", 0.2719, 0.9883, 0.5163], ["O", 0.6581, 0.3785, 0.5194], ["Ga", 0.2823, 0.7584, 0.0526], ["Ga", 0.2814, 0.2653, 0.5107], ["Lu", 0.6395, 0.543, 0.4193], ["Lu", 0.9205, 0.6643, 0.38], ["O", 0.4998, 0.1014, 0.9871], ["Ga", 0.2668, 0.1284, 0.2417], ["Ga", 0.8316, 0.6497, 0.0989], ["Ga", 0.1271, 0.9373, 0.9089], ["Ga", 0.5823, 0.7495, 0.1724], ["Lu", 0.8091, 0.8425, 0.5829], ["Ga", 0.3587, 0.9056, 0.7782], ["O", 0.2173, 0.4134, 0.5193], ["O", 0.3287, 0.6438, 0.4723], ["Ga", 0.9977, 0.3158, 0.8301], ["Ga", 0.3686, 0.4961, 0.5448], ["Ga", 0.29, 0.6495, 0.7682], ["O", 0.7472, 0.6586, 0.9401], ["O", 0.1305, 0.9065, 0.5316], ["Ga", 0.6418, 0.8263, 0.3931], ["Lu", 0.7599, 0.1255, 0.5264], ["Ga", 0.0463, 0.1553, 0.5909], ["O", 0.2079, 0.076, 0.9479], ["O", 0.721, 0.7506, 0.7213], ["O", 0.0674, 0.5371, 0.3735], ["Ga", 0.968, 0.3983, 0.0882], ["O", 0.6999, 0.4531, 0.2538], ["Ga", 0.8027, 0.0409, 0.2892], ["O", 0.0064, 0.2733, 0.9887], ["O", 0.5317, 0.6064, 0.5736], ["Ga", 0.4319, 0.7553, 0.5405], ["O", 0.6083, 0.3465, 0.9868], ["O", 0.3952, 0.7484, 0.1825], ["O", 0.9383, 0.8659, 0.7498], ["Ga", 0.2215, 0.4703, 0.961], ["Ga", 0.0445, 0.7692, 0.149], ["O", 0.1227, 0.4534, 0.0911], ["Ga", 0.8601, 0.9416, 0.0346], ["Ga", 0.0867, 0.1429, 0.0296], ["O", 0.915, 0.79, 0.0434], ["O", 0.2989, 0.5046, 0.2414], ["O", 0.9805, 0.4436, 0.6334], ["O", 0.8446, 0.4908, 0.0402], ["Ga", 0.0121, 0.2048, 0.3063], ["O", 0.9602, 0.0564, 0.3365], ["O", 0.1136, 0.1646, 0.1868], ["Ga", 0.8348, 0.7691, 0.8395], ["Ga", 0.0593, 0.4275, 0.488], ["O", 0.7694, 0.9169, 0.9022], ["O", 0.0219, 0.1832, 0.7506], ["O", 0.207, 0.1419, 0.5758], ["O", 0.4585, 0.4714, 0.3941], ["Ga", 0.1378, 0.5467, 0.2276], ["Ga", 0.3879, 0.3754, 0.2856], ["O", 0.7554, 0.9502, 0.4145], ["O", 0.5386, 0.6845, 0.3362], ["O", 0.3343, 0.9896, 0.1808], ["O", 0.0079, 0.8226, 0.3], ["O", 0.3157, 0.2462, 0.3493], ["Ga", 0.3857, 0.6235, 0.3161], ["O", 0.937, 0.3314, 0.2336], ["O", 0.5697, 0.896, 0.2642], ["Ga", 0.0411, 0.5543, 0.7355], ["O", 0.5371, 0.5876, 0.8304], ["Ga", 0.5841, 0.6804, 0.9517], ["O", 0.2725, 0.629, 0.933], ["O", 0.4951, 0.3433, 0.1739], ["Ga", 0.6156, 0.9968, 0.9178], ["O", 0.7395, 0.7153, 0.2104], ["O", 0.5234, 0.9485, 0.7949], ["O", 0.576, 0.8242, 0.0186], ["Ga", 0.6307, 0.6226, 0.6964], ["O", 0.1458, 0.6656, 0.6947], ["Ga", 0.5588, 0.2854, 0.6036], ["O", 0.1812, 0.8905, 0.7678], ["O", 0.7176, 0.1279, 0.8747], ["Ga", 0.0698, 0.943, 0.3832], ["O", 0.3256, 0.1966, 0.1005], ["Ga", 0.8167, 0.5198, 0.8714], ["O", 0.7864, 0.0323, 0.136], ["O", 0.9862, 0.0234, 0.9583], ["O", 0.3447, 0.8841, 0.946], ["O", 0.7727, 0.1968, 0.3492], ["O", 0.5718, 0.1326, 0.5605], ["O", 0.41, 0.3321, 0.5785], ["O", 0.2032, 0.0372, 0.3669], ["Ga", 0.4579, 0.2636, 0.034], ["Ga", 0.5542, 0.9884, 0.6387], ["Ga", 0.6127, 0.4438, 0.1198], ["Ga", 0.0724, 0.8143, 0.6542], ["O", 0.5687, 0.8511, 0.5413], ["Ga", 0.8065, 0.4046, 0.6025], ["O", 0.1847, 0.6898, 0.1742], ["O", 0.3634, 0.8724, 0.4299], ["Ga", 0.4564, 0.4415, 0.8165], ["O", 0.93, 0.0469, 0.5828], ["O", 0.3824, 0.7609, 0.7017], ["O", 0.9676, 0.6194, 0.1908], ["Ga", 0.4076, 0.8873, 0.2772], ["Ga", 0.8013, 0.3538, 0.3265], ["O", 0.3459, 0.5073, 0.7146], ["O", 0.8457, 0.4646, 0.4435], ["Ga", 0.6922, 0.2822, 0.8583], ["O", 0.8402, 0.3593, 0.8543], ["O", 0.965, 0.7421, 0.5466]]}, "structure_after_r2scan": {"lattice_angstrom": [[11.599, -0.029, 0.108], [-0.029, 11.265, 0.068], [0.108, 0.068, 11.345]], "sites_fractional": [["O", 0.7475, 0.7102, 0.4481], ["O", 0.3787, 0.9931, 0.6363], ["O", 0.5607, 0.329, 0.7614], ["O", 0.1406, 0.8493, 0.0431], ["O", 0.3657, 0.3875, 0.9417], ["O", 0.7438, 0.508, 0.7169], ["O", 0.0313, 0.2633, 0.4599], ["Ga", 0.3498, 0.0397, 0.023], ["Lu", 0.8581, 0.0558, 0.7739], ["O", 0.7906, 0.2492, 0.6648], ["O", 0.9317, 0.625, 0.8266], ["O", 0.5586, 0.5955, 0.088], ["O", 0.1066, 0.4402, 0.8405], ["O", 0.7221, 0.994, 0.6591], ["Ga", 0.2697, 0.9863, 0.5188], ["O", 0.6603, 0.3743, 0.5185], ["Ga", 0.2795, 0.7594, 0.0541], ["Ga", 0.2823, 0.2615, 0.5142], ["Lu", 0.6413, 0.5434, 0.4183], ["Lu", 0.9255, 0.6569, 0.3869], ["O", 0.496, 0.1019, 0.9853], ["Ga", 0.2657, 0.1301, 0.2421], ["Ga", 0.83, 0.652, 0.1018], ["Ga", 0.1246, 0.9395, 0.9098], ["Ga", 0.579, 0.7556, 0.1695], ["Lu", 0.8124, 0.8456, 0.5775], ["Ga", 0.3583, 0.9066, 0.7787], ["O", 0.2204, 0.4114, 0.5238], ["O", 0.3331, 0.6416, 0.4734], ["Ga", 0.996, 0.3146, 0.8328], ["Ga", 0.3707, 0.4936, 0.5473], ["Ga", 0.2868, 0.6493, 0.7676], ["O", 0.7456, 0.6588, 0.9389], ["O", 0.1274, 0.9071, 0.5334], ["Ga", 0.643, 0.8284, 0.3885], ["Lu", 0.7564, 0.1308, 0.5256], ["Ga", 0.0461, 0.1494, 0.5916], ["O", 0.2061, 0.0787, 0.9498], ["O", 0.7237, 0.7512, 0.7175], ["O", 0.0721, 0.5311, 0.3738], ["Ga", 0.971, 0.406, 0.0895], ["O", 0.7016, 0.4556, 0.2503], ["Ga", 0.8076, 0.0433, 0.2867], ["O", 0.0052, 0.276, 0.9926], ["O", 0.5342, 0.6043, 0.5738], ["Ga", 0.4329, 0.7553, 0.5405], ["O", 0.6095, 0.3517, 0.9807], ["O", 0.3937, 0.7483, 0.1831], ["O", 0.938, 0.8687, 0.7481], ["Ga", 0.2227, 0.4677, 0.9586], ["Ga", 0.043, 0.7641, 0.1501], ["O", 0.1258, 0.4541, 0.0919], ["Ga", 0.8603, 0.9395, 0.0337], ["Ga", 0.0849, 0.1442, 0.032], ["O", 0.9181, 0.7879, 0.0422], ["O", 0.3055, 0.5006, 0.2432], ["O", 0.9791, 0.4424, 0.6327], ["O", 0.8469, 0.4933, 0.0406], ["Ga", 0.0129, 0.2064, 0.307], ["O", 0.9626, 0.0539, 0.3301], ["O", 0.1165, 0.1703, 0.1878], ["Ga", 0.8342, 0.769, 0.8364], ["Ga", 0.0669, 0.4232, 0.4929], ["O", 0.7708, 0.915, 0.9021], ["O", 0.0158, 0.182, 0.7498], ["O", 0.2046, 0.1387, 0.5814], ["O", 0.4628, 0.4699, 0.3939], ["Ga", 0.1495, 0.5394, 0.2313], ["Ga", 0.3953, 0.3711, 0.2874], ["O", 0.753, 0.9539, 0.4124], ["O", 0.5404, 0.6859, 0.335], ["O", 0.3298, 0.9885, 0.1809], ["O", 0.0104, 0.8185, 0.3031], ["O", 0.3196, 0.2427, 0.3527], ["Ga", 0.3909, 0.6219, 0.3163], ["O", 0.9412, 0.3359, 0.2354], ["O", 0.5651, 0.9008, 0.2629], ["Ga", 0.04, 0.553, 0.7352], ["O", 0.5375, 0.5909, 0.8294], ["Ga", 0.5862, 0.6829, 0.9499], ["O", 0.27, 0.6295, 0.933], ["O", 0.5014, 0.34, 0.1741], ["Ga", 0.6109, 0.9904, 0.9204], ["O", 0.7332, 0.7285, 0.2013], ["O", 0.5214, 0.9474, 0.7941], ["O", 0.5738, 0.8307, 0.0127], ["Ga", 0.6323, 0.6235, 0.6946], ["O", 0.1461, 0.6641, 0.694], ["Ga", 0.5555, 0.2845, 0.6032], ["O", 0.1806, 0.889, 0.7698], ["O", 0.711, 0.1254, 0.8762], ["Ga", 0.071, 0.9416, 0.3822], ["O", 0.3272, 0.2002, 0.1016], ["Ga", 0.8154, 0.5188, 0.8729], ["O", 0.7866, 0.0313, 0.1346], ["O", 0.9868, 0.0246, 0.9607], ["O", 0.3432, 0.8852, 0.9469], ["O", 0.7789, 0.1994, 0.3464], ["O", 0.5714, 0.1319, 0.5571], ["O", 0.409, 0.3284, 0.5793], ["O", 0.2013, 0.0385, 0.369], ["Ga", 0.4614, 0.2639, 0.0335], ["Ga", 0.5539, 0.9864, 0.6374], ["Ga", 0.6152, 0.4448, 0.117], ["Ga", 0.0709, 0.8133, 0.6576], ["O", 0.5668, 0.8512, 0.5375], ["Ga", 0.8044, 0.4039, 0.6038], ["O", 0.1828, 0.6868, 0.1758], ["O", 0.3606, 0.8724, 0.4316], ["Ga", 0.4581, 0.4436, 0.8176], ["O", 0.9243, 0.0487, 0.579], ["O", 0.3804, 0.7613, 0.7009], ["O", 0.9606, 0.6171, 0.1951], ["Ga", 0.4059, 0.8892, 0.278], ["Ga", 0.8045, 0.3588, 0.3227], ["O", 0.3475, 0.507, 0.7165], ["O", 0.8431, 0.4677, 0.4431], ["Ga", 0.6921, 0.282, 0.8497], ["O", 0.8407, 0.3575, 0.8565], ["O", 0.9653, 0.737, 0.5518]]}, "run_times": ["r²SCAN and HSE06 on the channel's crystal in our DFT code (8 atoms): 8 s on 16 vCPUs (Intel Xeon).", "melt, quench and vibrations of the glass with PET-MAD, 6 runs (120 atoms): 2,137 to 2,236 s each on 4 vCPUs (AMD EPYC).", "r²SCAN relaxation of the glass in our DFT code, 6 runs (120 atoms): 237 to 424 s each on 16 vCPUs (AMD EPYC, Intel Xeon).", "levels of the glass in our DFT code, once with HSE06 and twice with dielectric-dependent PBE0, 6 runs (120 atoms): 476 to 861 s each on 16 vCPUs (AMD EPYC, Intel Xeon).", "melt and quench of the insulator on the channel with PET-MAD, 10 runs (290 atoms): 1,416 to 2,298 s each on 16 vCPUs (AMD EPYC).", "r²SCAN relaxation of the stack in our DFT code, 10 runs (386 atoms): 205 to 427 s each on 16 vCPUs (Intel Xeon)."]}